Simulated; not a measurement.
{"subject": "A step of wet etching: the Si–N bond of Si(OPO(OH)₂)(OH)₂–NHSiH₃, attacked in water by HF with H₃O⁺, with 3 further water molecules", "context": "The cluster is a free molecule that stands for one site of nitride in phosphoric acid, with no lattice to hold it. The etchant is met in acidified HF. Clusters and etchants are crossed systematically, so this needn't be a workable etch, and one step's rate isn't a film's etch rate.", "cluster_smiles": "O=P(O)(O)O[Si:1](O)(O)[NH:2][SiH3]", "etchant_smiles": "[FH:3].[OH3+]", "numbered_atoms": "1 is the centre, 2 leaves it, and 3 or an atom like it attacks. Protons on N, O, S and halogens are free to move, so the names are of the starting forms.", "total_charge": 1, "method": {"search": "A learned potential (OrbMol-v2), with a correction for the solvent that we fitted to DFT, searched at random for the complexes, intermediates and saddles, with protons passing directly or by way of the other molecules. It kept only paths on which the named etchant breaks the named bond, though a water may bind the centre too, and which leave the cluster's other bonds whole. So an attack by another of the molecules, on another bond or on a capping group may be faster. Most of that search ran on a quicker network that we taught to copy the potential, which then refined the lowest. All structures are closed shells, so no path by way of radicals, or of the solid's own electrons and holes, was searched.", "structures_and_vibrations": "B3LYP-D4 in PySCF, in a C-PCM continuum of water with SMD's radii (but at least 2 Å for metals), then converged the lowest candidates, followed each saddle downhill to both its ends by relaxations in short steps, and gave the vibrations, by differences of its forces. Its basis is def2-SVP on H to F, and def2-TZVP on heavier atoms without the main groups' f functions, with diffuse functions on N, chalcogens and halogens. Every structure, vibration and energy here is from DFT or beyond. ", "energies": "Final energies are single points by PySCF, in the def2-TZVPD basis with density fitting, in SMD's continuum of water at 25 °C, with SMD18's radii for Br and I and at least 2 Å for each metal. Elements past Kr have def2's scalar-relativistic core potentials, and there is no other relativity, no spin–orbit coupling and no counterpoise correction. The second continuum is C-PCM, with 1.2 times the van der Waals radii (1.32 Å for H, and at least 2.4 Å for metals) and no surface tensions. The values in a vacuum are on the same structures. There most ions with two or more negative charges don't bind their last electrons, which only the basis holds in. CCSD(T) is a composite estimate of its basis limit in a vacuum, with ωB97M-V's solvation energy added: Hartree–Fock in quadruple zeta, MP2's correlation extrapolated from triple and quadruple zeta (both by PySCF), and Psi4's DLPNO-CCSD(T) less its local MP2 in triple zeta, with its normal cut-offs, but for a tight one on pairs and looser ones on triples. The bases are jun-cc-pV(n+d)Z for H, B to F and Al to Cl, cc-pwCVnZ for the d block, and aug-cc-pwCVnZ less its highest diffuse shell for the heavier p block, with core potentials from Cu on. The d block's outer cores and the heavier p block's d shells are correlated, and other cores are frozen. On 14 small reactions of ours, the local approximation was 0.014 eV (0.6% of their mean size) from canonical CCSD(T) on average, and at most 0.04 eV (3%), and bound every complex a little too weakly.", "charges_and_bond_orders": "Charges, Wiberg's bond orders (both in intrinsic atomic orbitals) and frontier levels are ωB97M-V's in SMD. Atoms are numbered by their lines in that point's own structure, and angles are in degrees.", "free_energies": "A free energy adds to each method's energy the zero-point and thermal terms of a rigid rotor and harmonic oscillator, with Grimme's free-rotor entropy for soft modes, at 1 mol/L. Each state is the lowest arrangement that was found for it, with no symmetry number or entropy of conformers, so values are for one bond. Changes of conformer and of hydrogen bonds, the moves of protons away from an intermediate's centre or within the reactants' and products' complexes, and a metal's uptake of water are all taken to be fast.", "barriers_and_rates": "The barrier is the largest rise in free energy along the path, from the separate reactants, their complex, or any intermediate that is reached before that rise's top. B3LYP-D4, with estimated thermal terms, judges which minima off the path are so reached. But where such a minimum seemed deep enough to raise the barrier, and its way in lay within about 30 kJ/mol of that top, ωB97M-V at 25 °C settles it for all methods. Every method's barrier is along the path that is lowest by ωB97M-V, which needn't be its own lowest. Rates are Eyring's, with no tunnelling or recrossing. The continuum is that of pure water at 25 °C at every temperature, which is a rough stand-in for a hot or concentrated bath, and its own entropy is counted in the energy. Bringing molecules together costs a gas's entropy here, so a barrier from the separate reactants probably grows too fast with temperature, by roughly 15 kJ/mol in 100 K, and these rates give no reliable activation energy."}, "known_errors": "These calculations missed their check against measurements, in every method. On 31 measured rates of molecules in water, ωB97M-V's barriers are 13 kJ/mol (17%) off on average, which is over a hundredfold in rate. It orders 49 of 53 clearly different pairs of molecules' rates rightly, but its differences are about as far off as the measured ones are large. Against 19 etch rates of Si, Ge and their compounds, each taken as one site's barrier, it's 27 kJ/mol (30%) off, and orders only 16 of 21 clear pairs rightly, so it doesn't predict selectivities. Its 22 activation energies are 30 kJ/mol (51%) too low on average. No molecule tested an oxidation, fluoride's attack on Si, or any bond of Si or Ge but Si–O, and nothing tested HfO₂, ZrO₂, a low-k film or any III–V compound but AlN. For Si–N bonds, ωB97M-V's barriers are 38 kJ/mol (40%) too low on average against six etch rates of silicon nitride, and they wrongly make it faster than silica in dilute HF. In our own tests, three new searches in place of the one, with an earlier and less thorough way of following them up, moved 102 barriers by 4 kJ/mol (6%) on average, 13 of them by over 10, and by at most 26. Converging and vibrating the structures again in a triple-zeta basis on every atom moved 21 smaller cases' barriers by 1.2 kJ/mol (1.4%) on average, and by at most 4. The forces leave out the grid's response. Adding it, on a finer grid, moved 34 structures' free energies by 0.3 kJ/mol on average (0.4% of a typical barrier), and by at most 3.", "separate_reactants": {"about": "The zero of every level is the cluster alone at 1 mol/L, and the etchant together with its waters at 1 mol/L, each in the continuum. That leaves out the coming together of HF and H₃O⁺ from a dilute bath, whose free energy is +21 kJ/mol by ωB97M-V at 1 mol/L, from three waters round each.", "cluster": {"centre": "Si6", "centre's_charge": 1.92, "centre's_neighbours": [{"atoms": "Si6–N9", "group": "NH(Si), which leaves", "length_ang": 1.685, "bond_order": 0.82, "charge": -1.21, "hydrogen_bonds_accepted": 0}, {"atoms": "Si6–O5", "group": "O(P)", "length_ang": 1.676, "bond_order": 0.62, "charge": -0.97, "hydrogen_bonds_accepted": 0, "angle_from_the_leaving_atom": 114}, {"atoms": "Si6–O7", "group": "OH", "length_ang": 1.639, "bond_order": 0.74, "charge": -0.89, "hydrogen_bonds_accepted": 1, "angle_from_the_leaving_atom": 113}, {"atoms": "Si6–O8", "group": "OH", "length_ang": 1.624, "bond_order": 0.79, "charge": -0.9, "hydrogen_bonds_accepted": 0, "angle_from_the_leaving_atom": 107}], "highest_filled_eV": -10.214, "lowest_empty_eV": 0.597}, "etchant_with_its_waters": {"molecules": "HF + H₃O⁺ + 3 H₂O", "highest_filled_eV": -12.274, "imaginary_modes_counted_as_real_per_cm": ["30i"]}}, "mechanism": "associative: the centre takes a new group, and the bond breaks afterwards", "lowest_path_found": [{"point": "the reactants' complex", "molecules": "Si₂H₉PNO₆⁺ + HF + 4 H₂O", "free_energy_at_25_C_kJ_per_mol": {"ωB97M-V": -2.7, "PBE0-D3(BJ)": -10.7, "r²SCAN-D4": -9.5, "LC-ωPBE-D3(BJ)": -3.7, "ωB97M-V in C-PCM": -7.7}, "energy_without_thermal_terms_by_ωB97M-V_kJ_per_mol": -74.1, "centre": "Si6", "centre's_charge": 1.94, "centre's_neighbours": [{"atoms": "Si6–N9", "group": "NH₂(Si), which leaves", "length_ang": 1.814, "bond_order": 0.57, "charge": -0.98, "hydrogen_bonds_accepted": 0}, {"atoms": "Si6–O5", "group": "O(P)", "length_ang": 1.631, "bond_order": 0.7, "charge": -0.97, "hydrogen_bonds_accepted": 0, "angle_from_the_leaving_atom": 102}, {"atoms": "Si6–O7", "group": "OH", "length_ang": 1.6, "bond_order": 0.83, "charge": -0.92, "hydrogen_bonds_accepted": 0, "angle_from_the_leaving_atom": 106}, {"atoms": "Si6–O8", "group": "OH", "length_ang": 1.604, "bond_order": 0.84, "charge": -0.91, "hydrogen_bonds_accepted": 0, "angle_from_the_leaving_atom": 108}]}, {"point": "saddle 1", "what": "Between the two ends of its descents, Si6–F11 forms and H33 moves from F11 to O14.", "unstable_mode_per_cm": "178i", "that_mode_mostly_changes": ["Si6–F11", "O14–H33", "F11–H33"], "free_energy_at_25_C_kJ_per_mol": {"ωB97M-V": 3.0, "PBE0-D3(BJ)": 4.4, "r²SCAN-D4": 0.0, "LC-ωPBE-D3(BJ)": 7.2, "ωB97M-V in C-PCM": 0.9}, "energy_without_thermal_terms_by_ωB97M-V_kJ_per_mol": -71.3, "centre": "Si6", "centre's_charge": 1.91, "centre's_neighbours": [{"atoms": "Si6–N9", "group": "NH₂(Si), which leaves", "length_ang": 1.842, "bond_order": 0.54, "charge": -0.95, "hydrogen_bonds_accepted": 0}, {"atoms": "Si6–O5", "group": "O(P)", "length_ang": 1.638, "bond_order": 0.68, "charge": -0.97, "hydrogen_bonds_accepted": 0, "angle_from_the_leaving_atom": 100}, {"atoms": "Si6–O7", "group": "OH", "length_ang": 1.604, "bond_order": 0.82, "charge": -0.9, "hydrogen_bonds_accepted": 0, "angle_from_the_leaving_atom": 98}, {"atoms": "Si6–O8", "group": "OH", "length_ang": 1.621, "bond_order": 0.79, "charge": -0.9, "hydrogen_bonds_accepted": 0, "angle_from_the_leaving_atom": 97}, {"atoms": "Si6–F11", "group": "FH", "length_ang": 2.383, "bond_order": 0.15, "charge": -0.58, "hydrogen_bonds_accepted": 0, "angle_from_the_leaving_atom": 175}], "other_changing_bonds": [{"atoms": "F11–H33", "length_ang": 1.131, "bond_order": 0.42}, {"atoms": "O14–H33", "length_ang": 1.224, "bond_order": 0.41}]}, {"point": "intermediate 1", "what": "an adduct", "molecules": "Si₂H₉PNO₆F + H₃O⁺ + 3 H₂O", "free_energy_at_25_C_kJ_per_mol": {"ωB97M-V": -44.8, "PBE0-D3(BJ)": -44.0, "r²SCAN-D4": -46.7, "LC-ωPBE-D3(BJ)": -43.1, "ωB97M-V in C-PCM": -45.6}, "energy_without_thermal_terms_by_ωB97M-V_kJ_per_mol": -130.5, "centre": "Si6", "centre's_charge": 1.91, "centre's_neighbours": [{"atoms": "Si6–N9", "group": "NH₂(Si), which leaves", "length_ang": 1.98, "bond_order": 0.42, "charge": -0.94, "hydrogen_bonds_accepted": 0}, {"atoms": "Si6–O5", "group": "O(P)", "length_ang": 1.699, "bond_order": 0.58, "charge": -0.97, "hydrogen_bonds_accepted": 0, "angle_from_the_leaving_atom": 88}, {"atoms": "Si6–O7", "group": "OH", "length_ang": 1.655, "bond_order": 0.72, "charge": -0.88, "hydrogen_bonds_accepted": 1, "angle_from_the_leaving_atom": 87}, {"atoms": "Si6–O8", "group": "OH", "length_ang": 1.655, "bond_order": 0.73, "charge": -0.9, "hydrogen_bonds_accepted": 0, "angle_from_the_leaving_atom": 86}, {"atoms": "Si6–F11", "group": "F", "length_ang": 1.686, "bond_order": 0.54, "charge": -0.63, "hydrogen_bonds_accepted": 0, "angle_from_the_leaving_atom": 179}]}, {"point": "saddle 2", "what": "Between the two ends of its descents, Si6–N9 breaks.", "unstable_mode_per_cm": "118i", "that_mode_mostly_changes": ["Si6–N9"], "free_energy_at_25_C_kJ_per_mol": {"ωB97M-V": -29.0, "PBE0-D3(BJ)": -26.4, "r²SCAN-D4": -31.7, "LC-ωPBE-D3(BJ)": -21.4, "ωB97M-V in C-PCM": -27.9}, "energy_without_thermal_terms_by_ωB97M-V_kJ_per_mol": -106.9, "centre": "Si6", "centre's_charge": 1.97, "centre's_neighbours": [{"atoms": "Si6–N9", "group": "NH₂(Si), which leaves", "length_ang": 2.578, "bond_order": 0.16, "charge": -0.99, "hydrogen_bonds_accepted": 0}, {"atoms": "Si6–O5", "group": "O(P)", "length_ang": 1.659, "bond_order": 0.64, "charge": -0.96, "hydrogen_bonds_accepted": 0, "angle_from_the_leaving_atom": 79}, {"atoms": "Si6–O7", "group": "OH", "length_ang": 1.625, "bond_order": 0.76, "charge": -0.89, "hydrogen_bonds_accepted": 1, "angle_from_the_leaving_atom": 79}, {"atoms": "Si6–O8", "group": "OH", "length_ang": 1.621, "bond_order": 0.79, "charge": -0.89, "hydrogen_bonds_accepted": 0, "angle_from_the_leaving_atom": 83}, {"atoms": "Si6–F11", "group": "F", "length_ang": 1.628, "bond_order": 0.59, "charge": -0.6, "hydrogen_bonds_accepted": 0, "angle_from_the_leaving_atom": 178}]}, {"point": "the products' complex", "molecules": "SiH₄PO₆F + SiH₆N⁺ + 4 H₂O", "free_energy_at_25_C_kJ_per_mol": {"ωB97M-V": -88.6, "PBE0-D3(BJ)": -92.1, "r²SCAN-D4": -92.8, "LC-ωPBE-D3(BJ)": -86.1, "ωB97M-V in C-PCM": -99.9}, "energy_without_thermal_terms_by_ωB97M-V_kJ_per_mol": -152.1, "centre": "Si6", "centre's_charge": 2.02, "centre's_neighbours": [{"atoms": "Si6–N9", "group": "NH₃(Si), which leaves", "length_ang": 4.498, "bond_order": 0, "charge": -0.8, "hydrogen_bonds_accepted": 0}, {"atoms": "Si6–O5", "group": "O(P)", "length_ang": 1.626, "bond_order": 0.7, "charge": -0.98, "hydrogen_bonds_accepted": 0}, {"atoms": "Si6–O7", "group": "OH", "length_ang": 1.606, "bond_order": 0.81, "charge": -0.91, "hydrogen_bonds_accepted": 1}, {"atoms": "Si6–O8", "group": "OH", "length_ang": 1.625, "bond_order": 0.76, "charge": -0.88, "hydrogen_bonds_accepted": 1}, {"atoms": "Si6–F11", "group": "F", "length_ang": 1.602, "bond_order": 0.64, "charge": -0.58, "hydrogen_bonds_accepted": 0}], "imaginary_modes_counted_as_real_per_cm": ["13i"]}], "barrier": {"at_25_C_kJ_per_mol": {"ωB97M-V": 15.8, "PBE0-D3(BJ)": 17.6, "r²SCAN-D4": 14.9, "LC-ωPBE-D3(BJ)": 21.7, "ωB97M-V in C-PCM": 17.7}, "range_over_the_methods_kJ_per_mol": 6.8, "that_range_as_percent_of_ωB97M-V's_barrier": 43, "by_ωB97M-V_it_runs": "from intermediate 1 to saddle 2", "its_parts_by_ωB97M-V_kJ_per_mol": {"energy_in_a_vacuum": 39.5, "the_continuum": -15.9, "zero_point_energy": -7.1, "thermal_enthalpy": 0.5, "minus_T_times_entropy": -1.2}, "the_same_rise_by_the_structures'_B3LYP-D4_kJ_per_mol": 15.8}, "rates": [{"celsius": 25, "barrier_by_ωB97M-V_kJ_per_mol": 15.8, "log10_of_the_rate_per_second_with_1_mol_per_L_of_etchant_with_its_parts_together": {"ωB97M-V": 10.0, "PBE0-D3(BJ)": 9.7, "r²SCAN-D4": 10.2, "LC-ωPBE-D3(BJ)": 9.0, "ωB97M-V in C-PCM": 9.7}}, {"celsius": 80, "barrier_by_ωB97M-V_kJ_per_mol": 15.7, "log10_of_the_rate_per_second_with_1_mol_per_L_of_etchant_with_its_parts_together": {"ωB97M-V": 10.5, "PBE0-D3(BJ)": 10.3, "r²SCAN-D4": 10.7, "LC-ωPBE-D3(BJ)": 9.7, "ωB97M-V in C-PCM": 10.3}}], "other_minima": [{"point": "intermediate 2", "what": "an adduct", "molecules": "Si₂H₁₀PNO₆F⁺ + 4 H₂O", "free_energy_at_25_C_kJ_per_mol": {"ωB97M-V": -32.5, "PBE0-D3(BJ)": -30.8, "r²SCAN-D4": -32.8, "LC-ωPBE-D3(BJ)": -31.2, "ωB97M-V in C-PCM": -34.4}, "energy_without_thermal_terms_by_ωB97M-V_kJ_per_mol": -113.2, "centre": "Si6", "centre's_charge": 1.93, "centre's_neighbours": [{"atoms": "Si6–N9", "group": "NH₂(Si), which leaves", "length_ang": 1.923, "bond_order": 0.48, "charge": -0.94, "hydrogen_bonds_accepted": 0}, {"atoms": "Si6–O5", "group": "O(P)", "length_ang": 1.655, "bond_order": 0.63, "charge": -0.98, "hydrogen_bonds_accepted": 0, "angle_from_the_leaving_atom": 89}, {"atoms": "Si6–O7", "group": "OH₂", "length_ang": 1.813, "bond_order": 0.49, "charge": -0.72, "hydrogen_bonds_accepted": 0, "angle_from_the_leaving_atom": 176}, {"atoms": "Si6–O8", "group": "OH", "length_ang": 1.638, "bond_order": 0.77, "charge": -0.9, "hydrogen_bonds_accepted": 0, "angle_from_the_leaving_atom": 89}, {"atoms": "Si6–F11", "group": "F", "length_ang": 1.629, "bond_order": 0.59, "charge": -0.58, "hydrogen_bonds_accepted": 0, "angle_from_the_leaving_atom": 89}]}], "ways_into_side_wells": [{"from": "intermediate 1", "to": "intermediate 2", "point": "saddle 3", "what": "Between the two ends of its descents, H18 moves from O12 to O7.", "unstable_mode_per_cm": "525i", "that_mode_mostly_changes": ["O12–H18", "O7–H18"], "free_energy_at_25_C_kJ_per_mol": {"ωB97M-V": -27.7, "PBE0-D3(BJ)": -25.1, "r²SCAN-D4": -28.6, "LC-ωPBE-D3(BJ)": -25.7, "ωB97M-V in C-PCM": -27.8}, "energy_without_thermal_terms_by_ωB97M-V_kJ_per_mol": -97.6, "centre": "Si6", "centre's_charge": 1.93, "centre's_neighbours": [{"atoms": "Si6–N9", "group": "NH₂(Si), which leaves", "length_ang": 1.944, "bond_order": 0.46, "charge": -0.94, "hydrogen_bonds_accepted": 0}, {"atoms": "Si6–O5", "group": "O(P)", "length_ang": 1.667, "bond_order": 0.62, "charge": -0.99, "hydrogen_bonds_accepted": 0, "angle_from_the_leaving_atom": 89}, {"atoms": "Si6–O7", "group": "OH₂", "length_ang": 1.796, "bond_order": 0.51, "charge": -0.76, "hydrogen_bonds_accepted": 0, "angle_from_the_leaving_atom": 175}, {"atoms": "Si6–O8", "group": "OH", "length_ang": 1.634, "bond_order": 0.77, "charge": -0.91, "hydrogen_bonds_accepted": 0, "angle_from_the_leaving_atom": 88}, {"atoms": "Si6–F11", "group": "F", "length_ang": 1.629, "bond_order": 0.61, "charge": -0.59, "hydrogen_bonds_accepted": 0, "angle_from_the_leaving_atom": 88}], "other_changing_bonds": [{"atoms": "O7–H18", "length_ang": 1.187, "bond_order": 0.44}, {"atoms": "O12–H18", "length_ang": 1.23, "bond_order": 0.4}]}], "net_reaction": {"about": "That bond's reaction with the neutral reagent, between separate molecules in the continuum with no explicit water, each at 1 mol/L but for water, which is pure. Against eight measured equilibria, ωB97M-V's net reactions are 28 kJ/mol (109%) too favourable for the four in which HF replaces a borate's OH, and 6 (47%) off on average for the rest. Against the NBS tables (Wagman et al., J. Phys. Chem. Ref. Data 11, Suppl. 2, 1982), ωB97M-V in SMD hydrates a lone HF 14 kJ/mol (43%) too weakly, and a water 4 kJ/mol (16%) too strongly, which by itself makes the side with HF too high.", "smiles": "F + O=P(O)(O)O[Si](O)(O)N[SiH3] >> N[SiH3] + O=P(O)(O)O[Si](O)(O)F", "free_energy_at_25_C_kJ_per_mol": {"ωB97M-V": -62.4, "PBE0-D3(BJ)": -58.3, "r²SCAN-D4": -68.1, "LC-ωPBE-D3(BJ)": -56.4, "CCSD(T)": -63.2, "ωB97M-V in C-PCM": -62.5}, "energy_without_thermal_terms_by_ωB97M-V_kJ_per_mol": -48.9}, "other_saddles_or_held_points": {"about": "These are the structures' own B3LYP-D4 energies, with no thermal terms, above the reactants' complex. None is on the paths above.", "list": [{"between": ["the products' complex", "intermediate 2"], "is_a_saddle": true, "energy_kJ_per_mol": 18.0, "changing_bonds_ang": ["Si–N 2.48", "O–H 1.50", "O–H 1.04"]}]}, "starts_in_the_search": 9626, "series": ["Si(OH)₂R–NHSiH₃, in which what changes is the group R on the centre", "Si(OPO(OH)₂)(OH)₂–NHSiH₃ with each etchant"], "structures_ang": {"the separate cluster": ["O -1.229 -2.379 0.938", "P -1.022 -1.959 -0.573", "O -1.813 -2.811 -1.470", "O 0.541 -1.938 -0.850", "O -1.355 -0.430 -0.660", "Si -0.827 0.918 0.184", "O -0.561 0.235 1.651", "O -2.023 2.013 0.113", "N 0.556 1.636 -0.457", "Si 2.231 1.179 -0.323", "H -0.925 -1.688 1.571", "H 0.982 -2.806 -0.837", "H -0.129 0.725 2.366", "H -2.939 1.748 0.288", "H 0.372 2.398 -1.115", "H 2.731 0.523 -1.558", "H 3.053 2.390 -0.082", "H 2.358 0.244 0.815"], "the reactants' complex": ["O 1.449 -1.254 -2.241", "P 0.171 -0.519 -2.117", "O -0.102 0.435 -3.320", "O -1.110 -1.403 -1.987", "O 0.204 0.412 -0.837", "Si -0.644 1.003 0.426", "O -1.098 -0.106 1.485", "O -1.858 1.945 -0.033", "N 0.591 2.037 1.261", "Si 0.384 2.320 3.071", "F 2.931 0.742 1.026", "O 0.356 -2.292 1.516", "O -1.968 2.215 -2.727", "O 2.585 -1.447 0.235", "O -0.966 -3.554 -0.517", "H -0.829 1.120 -3.175", "H -1.043 -2.242 -1.421", "H -0.560 -0.949 1.595", "H -1.975 2.135 -1.002", "H 1.540 1.579 1.127", "H 1.292 3.435 3.396", "H 0.774 1.054 3.710", "H -1.035 2.661 3.275", "H -1.763 3.107 -3.054", "H 0.668 2.944 0.774", "H -0.109 -2.873 0.866", "H 0.445 -2.807 2.333", "H -2.840 1.999 -3.099", "H 2.264 -1.400 -0.703", "H 1.815 -1.811 0.750", "H -0.500 -4.284 -0.958", "H -1.844 -3.905 -0.294", "H 2.774 -0.298 0.641"], "saddle 1": ["O 2.705 0.146 -1.998", "P 1.231 0.046 -1.886", "O 0.504 0.462 -3.201", "O 0.678 -1.375 -1.540", "O 0.699 1.024 -0.765", "Si -0.255 1.178 0.557", "O -0.799 -0.177 1.221", "O 0.009 2.536 1.401", "N -1.830 1.717 -0.232", "Si -3.383 1.446 0.706", "F 1.762 0.656 1.712", "O 0.502 -2.087 2.576", "O 1.925 -2.667 0.338", "O 3.472 -0.470 0.548", "O -2.084 0.534 -2.845", "H -0.506 0.488 -3.143", "H 1.162 -1.905 -0.818", "H -0.253 -0.817 1.749", "H 0.816 2.548 1.941", "H -1.746 2.717 -0.467", "H -4.376 2.349 0.095", "H -3.103 1.797 2.109", "H -3.733 0.028 0.519", "H 1.406 -2.611 1.179", "H -1.935 1.252 -1.165", "H -0.107 -2.733 2.972", "H 1.073 -1.793 3.304", "H 2.142 -3.602 0.197", "H 3.395 -0.165 -0.394", "H 3.117 -1.397 0.515", "H -2.592 1.084 -3.465", "H -2.497 -0.345 -2.880", "H 2.601 0.134 1.160"], "intermediate 1": ["O 0.392 -0.669 -2.123", "P -0.846 0.155 -2.028", "O -1.111 0.863 -3.406", "O -2.146 -0.655 -1.725", "O -0.732 1.292 -0.975", "Si -0.122 1.549 0.589", "O 0.149 0.222 1.539", "O 0.390 3.086 0.928", "N 1.699 1.263 -0.136", "Si 2.404 2.559 -1.183", "F -1.675 1.808 1.191", "O 1.845 -1.861 1.415", "O -1.969 -1.126 2.615", "O 0.543 -2.728 -0.565", "O -1.941 -2.389 0.212", "H -1.858 1.487 -3.441", "H -2.109 -1.316 -0.955", "H -0.632 -0.150 2.015", "H -0.277 3.669 1.321", "H 2.325 1.097 0.662", "H 1.319 3.141 -1.993", "H 3.406 1.907 -2.055", "H 3.048 3.549 -0.301", "H -2.781 -0.635 2.820", "H 1.687 0.370 -0.649", "H -2.573 -3.124 0.191", "H 1.143 -2.422 0.234", "H -2.006 -1.980 1.115", "H 2.749 -1.581 1.201", "H 0.553 -1.961 -1.233", "H -1.790 -1.668 3.401", "H -0.405 -2.730 -0.215", "H 1.321 -1.025 1.532"], "saddle 2": ["O 0.246 -0.506 -2.087", "P -0.959 0.348 -1.913", "O -1.321 1.231 -3.163", "O -2.260 -0.447 -1.578", "O -0.777 1.459 -0.830", "Si -0.494 1.654 0.793", "O -0.056 0.314 1.600", "O 0.080 3.112 1.210", "N 1.908 1.306 -0.076", "Si 2.536 2.360 -1.332", "F -2.032 1.857 1.288", "O 1.740 -1.736 1.463", "O -1.982 -1.263 2.591", "O 0.518 -2.585 -0.590", "O -1.990 -2.403 0.126", "H -1.401 0.749 -4.005", "H -2.180 -1.220 -0.924", "H -0.786 -0.207 2.036", "H 1.024 3.303 1.128", "H 2.499 1.261 0.759", "H 1.584 2.358 -2.463", "H 3.877 1.953 -1.826", "H 2.633 3.719 -0.744", "H -2.804 -0.832 2.875", "H 1.776 0.344 -0.398", "H -2.606 -3.149 0.046", "H 1.078 -2.281 0.232", "H -2.065 -2.061 1.055", "H 2.654 -1.457 1.295", "H 0.490 -1.789 -1.227", "H -1.714 -1.826 3.336", "H -0.437 -2.660 -0.267", "H 1.222 -0.905 1.589"], "the products' complex": ["O -1.426 2.390 0.335", "P -0.025 1.931 0.484", "O 0.374 1.395 1.891", "O 1.002 3.046 0.141", "O 0.236 0.734 -0.535", "Si 1.174 -0.547 -0.888", "O 2.661 -0.305 -0.331", "O 0.412 -1.862 -0.317", "N -3.201 0.438 -0.542", "Si -3.077 0.194 -2.347", "F 1.198 -0.633 -2.488", "O 3.449 2.300 0.230", "O 4.518 -2.120 -0.253", "O -2.074 -1.696 0.899", "O -1.206 -0.235 3.021", "H -0.285 0.738 2.352", "H 2.000 2.798 0.207", "H 3.369 -1.026 -0.312", "H 0.813 -2.744 -0.368", "H -2.583 1.221 -0.206", "H -3.296 1.519 -2.955", "H -4.131 -0.775 -2.701", "H -1.724 -0.330 -2.589", "H 4.749 -2.462 -1.132", "H -4.157 0.658 -0.234", "H 3.829 2.370 1.120", "H 3.329 1.336 0.072", "H 4.256 -2.903 0.258", "H -2.892 -0.412 -0.008", "H -1.222 -1.884 0.447", "H -2.515 -2.552 1.013", "H -1.958 0.226 3.426", "H -1.596 -0.806 2.310"], "intermediate 2": ["O 1.546 -0.555 -2.270", "P 0.147 -0.289 -1.855", "O -0.497 0.846 -2.714", "O -0.811 -1.523 -2.005", "O -0.014 0.140 -0.362", "Si 0.428 0.804 1.089", "O 2.093 0.091 1.035", "O 1.001 2.335 1.193", "N -1.362 1.487 1.264", "Si -2.692 0.301 1.623", "F 0.143 -0.156 2.374", "O 3.480 0.819 -0.990", "O -2.189 2.362 -1.433", "O 2.065 -2.473 0.981", "O -0.460 -3.162 0.020", "H -1.203 1.412 -2.258", "H -0.705 -2.216 -1.279", "H 2.118 -0.936 1.025", "H 1.961 2.467 1.202", "H -1.369 2.227 1.979", "H -2.727 0.124 3.086", "H -2.380 -0.955 0.917", "H -3.945 0.901 1.121", "H -2.075 3.298 -1.665", "H -1.595 1.970 0.375", "H 4.349 0.392 -1.051", "H 2.717 0.405 0.281", "H -3.130 2.174 -1.590", "H 1.192 -2.763 0.627", "H 2.890 0.328 -1.617", "H -0.576 -4.111 -0.150", "H -1.123 -2.939 0.696", "H 2.722 -2.808 0.350"], "saddle 3": ["O -2.539 0.288 -1.761", "P -1.278 1.205 -1.642", "O -1.619 2.612 -1.345", "O -0.511 0.993 -3.002", "O -0.349 0.541 -0.562", "Si 0.404 0.902 0.882", "O -1.199 0.948 1.690", "O 1.021 -0.332 1.757", "N 2.094 0.988 -0.074", "Si 2.791 -0.597 -0.616", "F 0.647 2.450 1.324", "O -2.438 -1.124 1.739", "O 1.816 2.213 -2.794", "O -2.296 -2.133 -0.784", "O -0.471 -2.057 3.326", "H -1.236 1.353 2.571", "H 0.383 1.458 -3.022", "H -1.849 -0.045 1.692", "H 0.457 -0.862 2.367", "H 1.990 1.598 -0.905", "H 3.607 -1.129 0.490", "H 1.681 -1.494 -0.982", "H 3.635 -0.306 -1.796", "H -2.980 -2.771 -1.047", "H 2.781 1.468 0.521", "H -1.841 -1.656 2.328", "H -2.402 -1.547 0.841", "H 2.529 1.929 -3.388", "H 1.752 3.174 -2.912", "H -0.580 -1.877 4.275", "H -1.448 -2.562 -0.986", "H -0.115 -2.959 3.276", "H -2.437 -0.668 -1.460"]}, "run_times": ["search by a learned potential (OrbMol-v2) plus a model of solvation (33 atoms): 1,180 s on 32 vCPUs (AMD EPYC).", "convergence of saddles, with the descents to their ends, by B3LYP-D4 in C-PCM water, in PySCF, 4 runs (33 atoms): 987 to 1,294 s each on 16 vCPUs (AMD EPYC, Intel Xeon).", "relaxation of the lowest candidates by B3LYP-D4 in C-PCM water, in PySCF, 5 runs (33 atoms): 443 to 892 s each on 16 vCPUs (AMD EPYC).", "vibrations by B3LYP-D4 in C-PCM water, in PySCF, 8 runs (33 atoms): 1,063 to 1,890 s each on 32 vCPUs (AMD EPYC, Intel Xeon).", "def2-TZVPD single points in PySCF, in four functionals in SMD water, and in ωB97M-V also in C-PCM and a vacuum, 9 runs (33 atoms): 822 to 1,249 s each on 8 vCPUs (AMD EPYC, Intel Xeon).", "search by a learned potential (OrbMol-v2) plus a model of solvation, 4 runs (13 to 18 atoms): 104 to 392 s each on 16 vCPUs (AMD EPYC, Intel Xeon).", "relaxation of the lowest candidates by B3LYP-D4 in C-PCM water, in PySCF (18 atoms): 240 s on 8 vCPUs (AMD EPYC).", "vibrations by B3LYP-D4 in C-PCM water, in PySCF, 2 runs (13 to 18 atoms): 157 to 286 s each on 16 vCPUs (AMD EPYC, Intel Xeon).", "relaxation of the lowest candidates by B3LYP-D4 in C-PCM water, in PySCF, 8 runs (2 to 15 atoms): 12 to 359 s each on 4 vCPUs (AMD EPYC, Intel Xeon).", "vibrations by B3LYP-D4 in C-PCM water, in PySCF, 3 runs (2 to 15 atoms): 7 to 311 s each on 4 vCPUs (AMD EPYC).", "search by a learned potential (OrbMol-v2) plus a model of solvation, 2 runs (2 to 7 atoms): 11 to 22 s each on 4 vCPUs (AMD EPYC).", "def2-TZVPD single points in PySCF, in four functionals in SMD water, and in ωB97M-V also in C-PCM and a vacuum, 5 runs (2 to 18 atoms): 11 to 383 s each on 4 vCPUs (AMD EPYC)."]}